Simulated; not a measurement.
{"formula": "Na2Ca3B5O8(SO4)2(OH)2Cl", "space_group": "C2/c", "property": "Bader charges", "method": {"name": "r²SCAN, with Bader's analysis of the density", "program": "our DFT code", "known_error": "In our tests on over 100 crystals, our DFT code's and VASP's mean charges of an element differed by 0.01 e in the median, and by about 0.3 e at most, in perchlorates, where our DFT code's match a calculation with all the electrons."}, "notes": ["Sites are numbered by element in the order of the structure's list, and are given only where an element's atoms differ by 0.05 e or more.", "A Bader charge is not an oxidation state: in a salt it's usually smaller, and in an alloy it also counts how the atoms share the space.", "Our own script averages the atoms' charges, and gives any maximum of the density on a bond between two like atoms of a non-metal or metalloid to those atoms.", "The remaining notes are on the crystal's structure and ground state.", "The gap in r²SCAN is typically 20 to 30% too narrow, by our tests."], "values": {"mean_charges_e": {"Na": 0.91, "Ca": 1.68, "H": 0.61, "B": 2.43, "S": 4.09, "Cl": -0.79, "O": -1.53}, "charges_of_unlike_sites_e": {"O1": -1.46, "O2": -1.63, "O3": -1.63, "O4": -1.46, "O5": -1.45, "O6": -1.63, "O7": -1.44, "O8": -1.63, "O9": -1.45}, "mean_basin_volumes_Å3": {"Na": 9.0, "Ca": 11.9, "H": 2.0, "B": 1.3, "S": 3.4, "Cl": 29.5, "O": 14.8}}, "structure": {"cell": {"a": 10.088, "b": 7.825, "c": 18.704, "beta": 92.82}, "sites": [["Na", "8f", 0.157, 0.2775, 0.0764], ["Ca", "4e", 0, 0.3928, 0.25], ["Ca", "8f", 0.0879, 0.2595, 0.5975], ["H", "8f", 0.1523, 0.0551, 0.423], ["B", "4e", 0, 0.8067, 0.25], ["B", "8f", 0.1658, 0.0137, 0.8175], ["B", "8f", 0.2397, 0.2694, 0.7496], ["S", "8f", 0.1376, 0.477, 0.4223], ["Cl", "4a", 0, 0, 0], ["O", "8f", 0.0128, 0.4548, 0.3759], ["O", "8f", 0.0397, 0.1017, 0.8151], ["O", "8f", 0.1105, 0.3114, 0.7297], ["O", "8f", 0.1352, 0.345, 0.9499], ["O", "8f", 0.1383, 0.3542, 0.4809], ["O", "8f", 0.154, 0.1425, 0.2725], ["O", "8f", 0.22, 0.0338, 0.3891], ["O", "8f", 0.2291, 0.3709, 0.2096], ["O", "8f", 0.2471, 0.0446, 0.6223]], "relaxed_in": "r²SCAN", "starting_structure": "a calculated one from the Materials Project"}, "ground_state": {"method": "r²SCAN", "program": "our DFT code", "energy_above_hull_meV_per_atom": 0, "magnetic_order": "none"}, "run_times": {"this_property": ["Our DFT code, r²SCAN single point with Bader charges (66 atoms, 50 k-points): 50 s on 16 vCPUs (AMD EPYC)."]}}